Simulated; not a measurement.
{"formula": "Sr6HfO8", "space_group": "Fm-3m", "property": "effective masses", "method": {"name": "r²SCAN without spin–orbit coupling or phonons, as the bare bands' conductivity masses, averaged over each edge's carriers at 300 K", "program": "The DFT code and BoltzTraP2 26.3.1", "known_error": "In our tests against HSE06 with spin–orbit coupling, r²SCAN's mean masses were 8% off for the electrons of 12 semiconductors and 13% off for the holes of nine, which were mostly too light."}, "notes": ["The distance to the next band is the least at one k-point, among the states within 0.1 eV of the edge.", "The remaining notes are on the crystal's structure and ground state.", "The gap in r²SCAN is typically 20 to 30% too narrow, by our tests."], "structure": {"cell": {"a": 10.133}, "sites": [["Sr", "24d", 0, 0.25, 0.25], ["Hf", "4a", 0, 0, 0], ["O", "8c", 0.25, 0.25, 0.25], ["O", "24e", 0.2098, 0, 0]], "relaxed_in": "r²SCAN", "starting_structure": "a calculated one, made by putting other elements into a structure from the Materials Project or the Crystallography Open Database and relaxing it with the learned potential PET-OMat"}, "values": {"electron_mass_mₑ": 0.52, "electron_density_of_states_mass_mₑ": 0.51, "effective_density_of_conduction_states_at_300_K_per_cm3": 9.1e+18, "conduction_bottom_at": "Γ", "distance_to_the_next_conduction_band_eV": 0.23, "hole_mass_mₑ": 2.6, "hole_density_of_states_mass_mₑ": 12, "effective_density_of_valence_states_at_300_K_per_cm3": 1e+21, "valence_top_at": "Γ", "distance_to_the_next_valence_band_eV": 0.0}, "ground_state": {"method": "r²SCAN", "program": "dft", "energy_above_hull_meV_per_atom": 24, "magnetic_order": "none"}, "notes_on_the_results": {"notes": ["Three bands meet at the valence top."]}, "run_times": {"this_property": ["r²SCAN single point with band energies (15 atoms, 4×4×4 k-mesh, bands at 16 k-points): 10 s on 4 vCPUs (Intel Xeon).", "r²SCAN single point with band energies, 4 runs (15 atoms, 4×4×4 k-mesh): from 5 s (bands at 84 k-points) to 31 s (bands at 320 k-points) on 16 vCPUs, summing to 86 s.", "BoltzTraP2, band interpolation and Boltzmann transport (15 atoms, 13 bands, 318 irreducible k-points): 7 s on 4 vCPUs (AMD EPYC).", "Together these used 24 vCPU-minutes."]}}